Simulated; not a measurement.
{"material": "amorphous Ge₃₄Se₄₂Te₂₄", "nominal_atomic_percent": {"Ge": 34.0, "Se": 42.0, "Te": 24.0}, "how_its_cells_were_made": "A learned potential (a NEP) cooled 6 melts of about 100 atoms (starting temperature 1200 K) at 0.7 K/ps, under 0.3 GPa, and another, PET-MAD, annealed them. VASP, in r²SCAN+rVV10 without spin, then relaxed each glass's atoms and volume at 0 K. The melts were cooled under a load, which was chosen to bring six trial glasses near their measured densities. So fast a quench leaves more disorder than a real glass has, and the composition may really crystallise or unmix.", "cell": "Number 2 of 6. One cell's values scatter about the glass's.", "atoms_in_the_cell": {"Ge": 34, "Se": 42, "Te": 24}, "structure": {"method": "A learned potential's quench, last relaxed in r²SCAN+rVV10 by our DFT code.", "cubic_cell_side_angstrom": 14.714, "positions_angstrom": {"Ge": [[3.72, 4.84, 10.06], [6.05, 13.9, 13.42], [9.9, 4.69, 4.44], [11.57, 2.9, 7.15], [12.09, 14.38, 14.1], [2.69, 14.39, 6.9], [11.66, 0.19, 10.3], [6.11, 1.19, 1.42], [1.09, 4.81, 3.9], [3.79, 12.48, 13.45], [2.32, 10.3, 2.76], [7.01, 3.52, 1.81], [13.59, 7.69, 11.57], [5.52, 11.28, 10.46], [9.85, 8.36, 3.5], [10.83, 13.22, 2.19], [14.33, 9.22, 8.02], [8.55, 13.06, 10.77], [14.2, 3.57, 5.66], [1.23, 14.71, 13.75], [6.0, 13.8, 7.8], [8.7, 11.16, 4.16], [12.13, 5.56, 3.61], [10.59, 6.15, 12.56], [2.05, 7.46, 9.93], [13.98, 11.62, 4.72], [3.51, 1.92, 4.16], [0.18, 12.71, 1.52], [14.05, 12.92, 8.11], [5.01, 8.07, 1.79], [7.5, 10.25, 7.46], [0.74, 1.46, 1.91], [4.86, 6.6, 13.13], [4.84, 2.51, 7.53]], "Se": [[13.11, 10.96, 9.05], [3.13, 1.29, 8.62], [7.62, 11.07, 11.6], [13.7, 3.32, 8.06], [6.74, 8.06, 13.33], [10.9, 12.7, 10.87], [7.75, 0.26, 11.82], [4.95, 13.52, 9.91], [12.9, 5.6, 12.46], [13.93, 14.65, 9.71], [4.37, 7.15, 10.64], [2.62, 3.2, 2.37], [12.21, 2.28, 4.95], [6.65, 10.67, 5.25], [1.8, 5.41, 8.76], [1.04, 10.47, 0.79], [1.58, 0.82, 5.13], [13.35, 5.96, 5.59], [9.19, 13.47, 3.92], [11.79, 7.61, 2.4], [14.08, 13.11, 13.6], [3.9, 10.51, 11.91], [10.02, 4.7, 6.86], [8.68, 9.95, 2.11], [7.19, 13.83, 0.85], [5.48, 9.79, 8.6], [0.41, 2.14, 14.22], [4.83, 1.22, 14.05], [4.97, 0.27, 3.35], [13.11, 13.45, 5.98], [10.38, 9.91, 5.32], [5.71, 4.13, 9.0], [2.33, 14.22, 1.09], [4.52, 13.03, 6.13], [4.27, 3.69, 5.57], [2.51, 14.03, 11.92], [1.65, 12.55, 7.97], [8.39, 6.6, 4.13], [1.53, 12.22, 4.04], [6.78, 1.21, 7.13], [1.97, 9.27, 8.42], [1.17, 7.84, 12.06]], "Te": [[8.5, 2.94, 14.31], [4.62, 7.09, 4.13], [11.97, 0.78, 1.73], [13.87, 4.43, 2.05], [12.48, 11.24, 2.59], [3.09, 7.26, 0.22], [5.48, 4.01, 13.21], [9.22, 5.06, 10.62], [8.64, 2.56, 3.76], [10.1, 5.07, 0.21], [13.78, 9.15, 5.47], [10.16, 8.71, 12.15], [13.1, 7.2, 9.06], [7.26, 7.02, 0.87], [10.06, 1.4, 8.67], [8.39, 12.73, 8.0], [12.62, 9.53, 13.07], [7.84, 7.35, 10.07], [2.87, 3.76, 12.2], [9.29, 8.45, 7.86], [4.82, 10.7, 2.1], [2.03, 8.08, 4.19], [10.31, 12.48, 14.42], [11.73, 1.61, 12.44]]}}, "density": {"method": "The volume that VASP's r²SCAN+rVV10 gave after the learned potential's quench.", "known_error": "It was about 4% under the measured density in 32 chalcogenide glasses and films.", "g_per_cm3": 4.61}, "thermal_conductivity": {"method": "Calculated by the harmonic theory of Allen and Feldman, in r²SCAN+rVV10 without spin, by our plane-wave PAW DFT code. That relaxed the cell's atoms again at its volume, to 0.003 eV/Å, and found its force constants by perturbation theory, at 300 eV and Γ. They were interpolated to 4×4×4 wavevectors, with the long-ranged forces of the Born charges. A mode's diffusivity sums its couplings to the others by the heat flux, and we gave that sum's delta function a Gaussian's standard deviation of 0.38 meV, which is four spacings of the lower half of the modes. The modes have Bose–Einstein statistics, and the structure is frozen at every temperature. Anharmonicity, the long free paths of sound waves, any electrons' heat and a film's interfaces are left out.", "known_error": "It usually reads low, and it failed its check on changes. For about 35 chalcogenide glasses and films at room temperature, it gave a median of about 0.75 of the measured value, and 0.6 to 1.15 for eight in ten. Most bulk selenides read about 0.7, as did Ge₂Sb₂Te₅, the best-measured film, while one laboratory's films and two Te-rich glasses mostly read high. It followed the changes among bulk Ge–Ga–Se glasses, but among like tellurides it did worse than assuming none. Other temperatures are unchecked, and many such glasses soften or crystallise below 600 K.", "at_300_k_w_per_m_k": 0.135, "along_x_y_and_z_at_300_k_w_per_m_k": [0.14, 0.127, 0.138], "by_temperature_w_per_m_k": {"100 K": 0.122, "150 K": 0.129, "200 K": 0.132, "250 K": 0.134, "300 K": 0.135, "400 K": 0.136, "500 K": 0.136, "600 K": 0.137}}, "dielectric_response": {"method": "Perturbation theory in r²SCAN+rVV10 by our DFT code, on one shifted k-point, with the ions' part from the harmonic modes at Γ. One soft mode can dominate that part in a cell.", "known_error": "These weren't checked against measurements, and defect levels in a quenched cell's gap can inflate them. In 99 chalcogenide cells the electronic constant was a median 6% above that of a method in VASP, and the static one 9%. In this cell, the program warned that the k-points may be too few for this response.", "electronic_dielectric_constant": 8.64, "static_dielectric_constant": 12.6, "mean_born_charges_e": {"Ge": 2.27, "Se": -1.5, "Te": -0.58}}, "run_times": ["r²SCAN+rVV10 relaxation, perturbation theory with a field and Allen–Feldman sums in our DFT code (100 atoms): 1,228 s on 16 vCPUs (AMD EPYC)."]}